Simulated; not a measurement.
{"formula": "MgZnSn2As4", "space_group": "I-4", "property": "point defect", "of": {"defect": "O on As's site"}, "method": {"name": "HSE06 supercell at one k-point, with the atoms held where r²SCAN+rVV10 left them after a search in PBEsol, and corrected for its size", "program": "VASP 6.6.1, with our DFT code for the band gap and the permittivities, our DFT code for the step to the valence-band top, and pydefect 0.10.1 for the correction", "known_error": "Twenty donors' levels were 0.13 eV from measured ones on average, but the eight deeper than 0.1 eV were 0.3 off and the worst 1.2. Any check of this hybrid's levels against measurement, here or in the notes, used r²SCAN's step from the supercell's highest filled level to the valence-band top. None was repeated with the hybrid's own step, which is used here. That step is calculated in our DFT code, and is taken to be the same in VASP."}, "notes": ["Charges from +1 to −1 were calculated, in a supercell of 48 atoms whose images lie 11.1 Å apart. There, at one mean-value k-point, away from Γ, VASP relaxed nine defect structures with PBEsol, and then, with r²SCAN+rVV10, the best at each charge that the defect held. A relaxation stops, often at its first step in the second functional, once it is predicted to gain under 4 meV more in the first or 8 meV in the second, and that gain is counted. One that runs out of steps may have up to 50 meV left. The size correction (after Kumagai and Oba) uses a static permittivity of 13.6 to 14.1 by axis.", "Only the nearest neighbours are listed, so longer bonds may be left out."], "caution": "The crystal's structure or ground state is in some doubt; see the notes after the results.", "structure": {"cell": {"a": 5.942, "c": 11.848}, "sites": [["Mg", "2a", 0, 0, 0], ["Zn", "2c", 0, 0.5, 0.25], ["Sn", "2b", 0, 0, 0.5], ["Sn", "2d", 0, 0.5, 0.75], ["As", "8g", 0.2376, 0.2593, 0.1288]], "relaxed_in": "r²SCAN+rVV10", "starting_structure": "a calculated one from the Open Quantum Materials Database"}, "values": {"host_band_gap_eV": 0.97, "stable_charges": [1, -1], "further_charges_may_be_stable": true, "transition_levels": [{"charges": "+1/-1", "above_valence_band_eV": 0.69, "below_conduction_band_eV": 0.29}]}, "ground_state": {"method": "r²SCAN+rVV10", "program": "our DFT code", "energy_above_hull_meV_per_atom": 8, "magnetic_order": "none"}, "notes_on_the_results": {"notes": ["VASP then ran HSE06 on three of the defect's structures and on the perfect cell, with the atoms held. Those are the states that were stable in r²SCAN or might become so, and the hybrid hasn't tested any other charge. The valence-band top is the perfect cell's highest level, moved by HSE06's own step from its k-point to the true top, and the gap of 1.0 eV is HSE06's by our DFT code. These values leave out spin–orbit coupling, which narrows the ground state's gap by 0.08 eV. The step from the perfect cell's highest filled level to the valence-band top is 0.20 eV, by two HSE06 runs in our DFT code on r²SCAN+rVV10's structures: the perfect supercell at its one k-point, and the crystal's own cell on a k-mesh. Having only one k-point shifts that level, usually downwards through the exact exchange, and counting the step from it cancels that error.", "As the Fermi level rises through the gap, the defect's charge goes from +1 to −1. (+1/−1) lies 0.69 eV above the valence-band top and 0.29 eV below the conduction-band bottom. It takes more than one electron at once, but there the charge 0 lies 0.08 eV higher, so near that a negative U isn't shown.", "Counting from the valence-band top, the study from r²SCAN+rVV10's energies, in the same gap, has (+1/−1) at 0.58 eV.", "At a charge of +1, it has 1 Mg at 2.02 Å and 2 Sn at 2.15 Å, where As had 1 Zn at 2.47 Å, 1 Mg at 2.59 Å and 2 Sn at 2.61 Å (of which 1 Zn is now 3.73 Å away), and lies 0.7 Å off the site. At a charge of −1, it has 1 Mg at 1.97 Å, 1 Zn at 2.02 Å and 1 Sn at 2.05 Å, where As had 1 Zn at 2.47 Å, 1 Mg at 2.59 Å and 2 Sn at 2.61 Å (of which 1 Sn is now 3.19 Å away), and lies 0.9 Å off the site, and one Mg atom has moved 0.7 Å towards the defect's site.", "The remaining notes are on the crystal's structure and ground state.", "At its size, the gap in r²SCAN+rVV10 is typically 20 to 40% too narrow, by our tests, and can be under half the real one."]}, "run_times": {"this_property": ["Our DFT code, r²SCAN single point, 2 runs (8 atoms): 8 s (4×4×4 k-mesh) and 13 s (200 k-points) on 4 vCPUs.", "Our DFT code, r²SCAN single point with band energies, 3 runs (8 atoms): from 9 s (5×5×5 k-mesh, bands at 4 k-points) to 29 s (128 k-points, bands at 97 k-points) on 4 vCPUs (AMD EPYC), summing to 49 s.", "Our DFT code, HSE06 single point with band energies (8 atoms, 75 k-points, bands at 1 k-point): 51 s on 16 vCPUs (AMD EPYC).", "Our DFT code, r²SCAN DFPT Γ-point phonons, permittivity and Born charges with their ground state (8 atoms, 200 k-points, further k-points of its own for the field's response): 2.3 min on 16 vCPUs (AMD EPYC).", "pydefect, finite-size charge corrections, 12 runs: 2 to 3 s each on 4 vCPUs, summing to 29 s.", "Our DFT code, HSE06 single point of the perfect supercell for the step to the valence-band top (48 atoms, 1 k-point): 17 s on 16 vCPUs (Intel Xeon).", "Our DFT code, HSE06 single point with band edges for the step to the valence-band top (8 atoms, 125 k-points): 22 s on 16 vCPUs (Intel Xeon).", "Its runs, timed or not, include those on the perfect crystal, and the semilocal search for the defect's structures."]}}